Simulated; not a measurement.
{"formula": "BAs", "space_group": "F-43m", "property": "point defect", "of": {"defect": "interstitial H"}, "method": {"name": "r²SCAN supercell at one k-point, searched from several starting structures in PBEsol, corrected for its size, and set against HSE06's band edges, with the energies of the states that are stable or nearly so from a larger supercell of 128 atoms", "program": "VASP 6.6.1, with our DFT code for the band edges and the permittivity, and pydefect 0.10.1 for the correction", "known_error": "This sort of defect wasn't checked systematically, but donors' levels deeper than 0.1 eV were 0.4 eV from measured ones on average, and anion vacancies' 0.6 eV; formation energies were 0.5 eV off for Schottky and Frenkel pairs, nearly all in halides, and a like calculation of neutral oxygen vacancies was 0.8 eV off; those tests had no larger supercell."}, "notes": ["Charges from +1 to −1 were calculated, in a supercell of 54 atoms whose images lie 10.1 Å apart. There, at one mean-value k-point, away from Γ, VASP relaxed twelve defect structures with PBEsol, and then, with r²SCAN, the best at each charge that the defect held. A relaxation stops, often at its first step in the second functional, once it is predicted to gain under 4 meV more in the first or 8 meV in the second, and that gain is counted. One that runs out of steps may have up to 50 meV left. The size correction (after Kumagai and Oba) uses a static permittivity of 9.4.", "H₂ is taken as no richer than at 1000 K and 1 bar, and all else is at 0 K.", "Only the nearest neighbours are listed, so longer bonds may be left out.", "The remaining notes are on the crystal's structure and ground state.", "The gap in r²SCAN is typically 20 to 30% too narrow, by our tests."], "caution": "Some of these results are doubtful; see the notes after them.", "values": {"host_band_gap_eV": 1.83, "stable_charges": [1, 0, -1], "transition_levels": [{"charges": "+1/0", "above_valence_band_eV": 0.63, "below_conduction_band_eV": 1.21}, {"charges": "0/-1", "above_valence_band_eV": 1.08, "below_conduction_band_eV": 0.75}], "formation_energy_with_fermi_level_at_valence_band_top_eV": {"+1": 2.42, "0": 3.05, "-1": 4.13}, "formation_energy_with_fermi_level_in_mid_gap_eV": 3.05, "growth_for_these_energies": {"favours_the_defect": "most", "chemical_potentials_from_elements_at_0_K_eV": {"H": -0.71}, "in_equilibrium_with": ["H₂ gas at 1000 K and 1 bar"]}, "unpaired_electrons": {"+1": 0, "0": 1, "-1": 0}, "capture_of_a_carrier": {"charge_before": -1, "captures": "hole", "zero_phonon_line_eV": 1.09, "relaxation_energy_eV": 0.54, "mean_phonon_energy_meV": null, "huang_rhys_factor": null, "classical_barrier_to_nonradiative_capture_eV": null, "emission_peak_if_radiative_eV": 0.55, "emission_width_at_300_K_eV": 0.41}}, "structure": {"cell": {"a": 4.784}, "sites": [["B", "4a", 0, 0, 0], ["As", "4c", 0.25, 0.25, 0.25]], "relaxed_in": "r²SCAN", "starting_structure": "a measured one from the Crystallography Open Database"}, "ground_state": {"method": "r²SCAN", "program": "our DFT code", "energy_above_hull_meV_per_atom": 19, "magnetic_order": "none"}, "notes_on_the_results": {"notes": ["Aligned by the mean electrostatic potential, HSE06's valence-band top lies 0.30 eV below r²SCAN's, and its conduction-band bottom 0.16 eV above r²SCAN's, whose gap is 1.38 eV with the supercell's settings. Unless it is said below, a deep level stays put while those edges move, so its depth changes by that edge's shift.", "With r²SCAN, VASP also relaxed the states that are stable or nearly so in a larger supercell, of 128 atoms whose images lie 13.5 Å apart, and corrected them likewise. That changed their energies by 0.00 eV at +1, −0.10 eV at 0 and −0.16 eV at −1. The results include those changes, while the structures, the relaxation that follows a capture and any other state's energy are the first cell's. Counting from the valence-band top, the first cell alone gave (+1/0) at 0.72 eV; (0/−1) at 1.15 eV.", "At a charge of +1, it has 1 B at 1.24 Å. At a charge of 0, with one unpaired electron and 68% of the atoms' spin on one As and one B, it has 1 B at 1.22 Å. At a charge of −1, it has 1 B at 1.22 Å.", "At a charge of −1 the defect can capture a hole from the valence-band top, which frees 1.09 eV. The atoms then rearrange, by 4.9 amu^½ Å in mass-weighted distance, and give 0.54 eV to phonons, so the emission peaks at 0.55 eV. An atom moves by 1.5 Å or more, so that distance is too long if a like site lies nearer. By the forces that set off that motion, the phonons' mean energy is 31 meV, and so the Huang–Rhys factor is 17. That makes the band 0.30 eV wide at half its height in the cold, and 0.41 eV at 300 K. The two states' parabolas cross 0.14 eV up, which is the classical barrier to capture without light. Any error in HSE06's gap passes into these energies. One pair of parabolas doesn't describe so long a move, so the phonons' energy, the Huang–Rhys factor and the barrier can't be trusted. In our tests in GaN, this method's emission peaks were 0.15 to 0.9 eV too low."]}, "run_times": {"this_property": ["Our DFT code, r²SCAN single point (2 atoms, 7×7×7 k-mesh): 3 s on 4 vCPUs (AMD EPYC).", "Our DFT code, HSE06 single point with band energies (2 atoms, 8×8×8 k-mesh, bands at 2 k-points): 8 s on 16 vCPUs (AMD EPYC).", "Our DFT code, r²SCAN single point with band energies (2 atoms, 9×9×9 k-mesh, bands at 4 k-points): 4 s on 4 vCPUs (AMD EPYC).", "Our DFT code, r²SCAN DFPT Γ-point phonons, permittivity and Born charges with their ground state (2 atoms, 7×7×7 k-mesh, 7×7×7 k-mesh for the density and further k-points of its own for the field's response): 9 s on 4 vCPUs (AMD EPYC).", "pydefect, finite-size charge corrections, 15 runs: 2 to 3 s each on 4 vCPUs, summing to 32 s.", "Its runs, timed or not, include those on the perfect crystal, and any on an element, but not those behind its hull of competing phases."]}}